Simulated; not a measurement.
{"formula": "C5H13ClN2O", "space_group": "P2_1", "property": "orbital make-up of the electronic states", "method": {"name": "r²SCAN+rVV10, with Löwdin's projections of the states", "program": "our DFT code", "known_error": "In our tests on 61 crystals, our DFT code and VASP agreed within 0.05 eV on a centre and 1 point on a share nine times in ten, but another choice of orbitals often changes a share by 10 to 60% of itself, and typically moves a centre by 0.1 eV, or by 0.3 for an early metal's d and 0.7 for a metal's p."}, "notes": ["Our DFT code projects the states on free atoms' orbitals, made orthogonal by Löwdin's method, and our own script averages over energy, so counts and shares are approximate.", "A shell's centre is the mean energy of the middle 80% of its filled states, over all its element's atoms, and its marks are the means around their 10% and 90% points. Its count includes its share of the bonds, so a formally empty shell has one too.", "What a shell has below the lowest energy that is counted, as in the 2s bands of N, O and F, is left out, so its count can be short.", "Energies are from the valence-band top, and states are counted down to −12 eV. A shell may have gaps between its marks, so its centre is a mean and needn't be a level. Weight in a distant band can pull a mark far out, and the centre too.", "The shares of the highest filled and the lowest empty state are means over any states that are degenerate with them. Those within 0.3 eV can differ, since a flatter band nearby can outweigh that state.", "The rest of the states lies in shells that aren't named, such as most elements' outer s, or in no orbital, as between the atoms.", "The remaining notes are on the crystal's structure and ground state.", "In a crystal of molecules, the gap in r²SCAN+rVV10 was typically 35 to 45% narrower than by G₀W₀ in our tests."], "values": {"filled_shells": {"C 2p": {"electrons_per_atom": 2.8, "centre_eV": -4.06, "lower_mark_eV": -8.1, "upper_mark_eV": -1.8}, "H 1s": {"electrons_per_atom": 0.6, "centre_eV": -5.14, "lower_mark_eV": -9.9, "upper_mark_eV": -2.0}, "O 2p": {"electrons_per_atom": 4.7, "centre_eV": -2.3, "lower_mark_eV": -5.9, "upper_mark_eV": -0.1}, "N 2p": {"electrons_per_atom": 4.0, "centre_eV": -6.11, "lower_mark_eV": -8.8, "upper_mark_eV": -0.6}, "Cl 3p": {"electrons_per_atom": 5.7, "centre_eV": -0.64, "lower_mark_eV": -1.2, "upper_mark_eV": -0.3}}, "shares_within_0.3_eV_of_the_valence_band_top_percent": {"O 2p": 58, "Cl 3p": 17, "C 2p": 12, "N 2p": 6, "H 1s": 4, "the rest": 3}, "shares_within_0.3_eV_of_the_conduction_band_bottom_percent": {"C 2p": 48, "O 2p": 19, "N 2p": 15, "H 1s": 6, "the rest": 11}, "shares_of_the_highest_filled_state_percent": {"O 2p": 46, "Cl 3p": 29, "C 2p": 13, "N 2p": 6, "H 1s": 4, "the rest": 3}, "shares_of_the_lowest_empty_state_percent": {"C 2p": 48, "O 2p": 18, "N 2p": 15, "H 1s": 6, "the rest": 13}}, "structure": {"cell": {"a": 5.277, "b": 7.37, "c": 9.489, "beta": 92.59}, "sites": [["C", "2a", 0.0511, 0, 0.42], ["C", "2a", 0.1633, 0.8396, 0.3428], ["C", "2a", 0.1948, 0.8847, 0.186], ["C", "2a", 0.3933, 0.0293, 0.1623], ["C", "2a", 0.4085, 0.7745, 0.4176], ["H", "2a", -0.0095, 0.9556, 0.5229], ["H", "2a", 0.0108, 0.9265, 0.1401], ["H", "2a", 0.0237, 0.7295, 0.3416], ["H", "2a", 0.112, 0.5568, 0.6397], ["H", "2a", 0.1416, 0.6167, 0.1241], ["H", "2a", 0.1377, 0.2359, 0.1964], ["H", "2a", 0.1906, 0.1076, 0.4385], ["H", "2a", 0.2646, 0.7488, 0.0009], ["H", "2a", 0.3759, 0.7505, 0.5289], ["H", "2a", 0.4524, 0.6782, 0.1351], ["H", "2a", 0.4528, 0.3001, 0.176], ["H", "2a", 0.4426, 0.3768, 0.5876], ["H", "2a", 0.4805, 0.6486, 0.3734], ["O", "2a", 0.3896, 0.4862, 0.8682], ["N", "2a", 0.2706, 0.72, 0.1074], ["N", "2a", 0.3197, 0.2005, 0.1805], ["Cl", "2a", 0.1922, 0.9642, 0.8277]], "relaxed_in": "r²SCAN+rVV10", "starting_structure": "a measured one from the Crystallography Open Database"}, "ground_state": {"method": "r²SCAN+rVV10", "program": "our DFT code", "energy_above_hull_meV_per_atom": 75, "magnetic_order": "none"}, "notes_on_the_results": {"notes": ["The remaining notes are on the crystal's structure and ground state.", "Its volume ends 6% smaller than in the measured structure from which it began. The calculation leaves out thermal and zero-point expansion."]}, "run_times": {"this_property": ["Our DFT code, r²SCAN+rVV10 single point with density of states (44 atoms, 60 k-points, 528-point k-mesh for the density of states): 72 s on 16 vCPUs (AMD EPYC)."]}}